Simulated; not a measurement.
{"film": "amorphous In–Ga–Zn oxide (In:Ga:Zn = 2:3:1)", "defect": "none", "method": "Plane-wave PAW DFT in VASP 6.6.1, with the potentials In_d, Ga_d_GW, Zn, O and H, at 450 eV, in a periodic amorphous cell of about 72 metal atoms, made self-consistent at the one k-point (¼, ¼, ¼). Each run begins with a rough one in PBEsol, which in a charged cell gives a BRMIX warning, as it starts from neutral atoms. Every run is a single point at a structure that r²SCAN relaxed in our DFT code, in a cell that a learned potential had quenched. The O K edge is the absorption of X-rays by one O's 1s electron, in the dipole approximation, as the mean of three polarisations. The cell is made self-consistent, without spin, with a whole 1s electron or half of one taken from that O and from the cell, in the meta-GGA r²SCAN or LAK. With that density held, the empty levels are found at four special k-points. A line's energy is its level, plus the cost in total energy of the whole hole in the same functional, plus one constant for each method, which puts crystalline ZnO's highest peak at 537.6 eV, the median of seven published spectra, which span 1.1 eV. Lines are Gaussians, 1 eV wide at half height, and there are no vibrations or excitations of a second electron. Everything is for 528 to 548 eV. The edge is where the cross-section first reaches 0.25 Mb, the mean energy is weighted by it, and a peak is a maximum that stands out by 3% of the highest. An initial-state shift is the depth of r²SCAN's 1s level with no hole, less the mean in the perfect cell. The O were drawn at random. In, Ga and Zn count as bonded to O within 2.65, 2.35 and 2.5 Å, and to H within 2.45, 2.2 and 2.25, and H to O within 1.3.", "film's_making": "The film is modelled by 8 cubic, periodic and stoichiometric cells of 174 atoms, with no surface and no hydrogen of their own. A learned potential cooled each from a melt, at 10 K/ps from 1,900 to 700 K, at no pressure. r²SCAN relaxed the cells to zero pressure, though a cube keeps a shear stress of about 1 GPa, and aged them: it put a vacancy (neutral, and +2) or a proton at each O, or a hydride beside each metal atom, relaxed, undid that and relaxed again, and kept any form that was over 0.04 eV lower with no O–O or metal–metal bond. A wider search can still find lower ones. A sputtered or ALD film isn't made so, and its structure may differ.", "known_errors": "At three sites in r²SCAN with a whole hole, a 3×3×3 mesh in place of the four k-points changed the cross-section by 1% on average, and moved the edge and peaks by at most 0.1 eV, though a faint peak can come or go. No larger cell was tried, and no second code has repeated a spectrum.", "lab_check": "Six measured peaks of crystalline β-Ga₂O₃, In₂O₃ and Mg(OH)₂ were compared with our nearest ones. On the scale that we had fixed beforehand, from the highest peaks of ZnO and MgO, r²SCAN's with a whole hole were 1.0 eV off on average, or 30% of the peaks' spacing, which misses our bar of 15%. That matched different peaks of MgO, so after seeing the spectra we set the scale here on ZnO alone. On it the miss is 0.5 eV (15%) with a whole hole in either functional, which is no fresh test. Half a hole does as well on the oxides, but gives no separate first peak in the hydroxide. The heights weren't checked, and we found no measured spectrum of a film like these or of a defect.", "series": "O K edges: perfect cells of amorphous In–Ga–Zn oxide (In:Ga:Zn = 2:3:1)", "cell": {"name": "cell 5", "atoms": "In24 Ga36 Zn12 O102", "side_Å": 12.95, "film's_density_g/cm³": 5.81}, "atoms": [{"O": "atom 98", "neighbours_(and_how_many_O_each_metal_has)": "In at 2.05 Å (5 O), In at 2.08 Å (6 O), In at 2.13 Å (6 O)", "initial-state_shift_in_r²SCAN_eV": -0.61, "cross-section_in_Mb_at_every_0.5_eV_from_528_eV": {"r²SCAN, whole hole": "0.00 0.00 0.00 0.00 0.02 0.06 0.16 0.41 0.75 0.94 0.89 0.57 0.36 0.37 0.45 0.52 0.65 0.84 0.96 0.95 0.80 0.70 0.66 0.65 0.60 0.52 0.45 0.41 0.41 0.43 0.43 0.39 0.38 0.36 0.34 0.30 0.27 0.26 0.27 0.29 0.31"}, "peaks_in_eV_(and_Mb)": {"r²SCAN, whole hole": "532.6 (0.96), 537.2 (0.98), 542.7 (0.44)", "r²SCAN, half a hole": "532.7 (1.09), 537.2 (1.06)", "LAK, whole hole": "532.7 (0.91), 537.1 (0.95), 542.6 (0.45)"}, "edge_eV": {"r²SCAN, whole hole": 531.22, "r²SCAN, half a hole": 531.1, "LAK, whole hole": 531.15}, "mean_energy_eV": {"r²SCAN, whole hole": 538.29, "r²SCAN, half a hole": 538.48, "LAK, whole hole": 538.28}}, {"O": "atom 162", "neighbours_(and_how_many_O_each_metal_has)": "Ga at 1.86 Å (4 O), In at 2.08 Å (5 O), In at 2.09 Å (6 O)", "initial-state_shift_in_r²SCAN_eV": -0.18, "cross-section_in_Mb_at_every_0.5_eV_from_528_eV": {"r²SCAN, whole hole": "0.00 0.00 0.00 0.00 0.00 0.01 0.06 0.15 0.35 0.66 0.82 0.82 0.83 0.77 0.69 0.58 0.48 0.53 0.68 0.73 0.74 0.80 0.85 0.90 0.85 0.74 0.68 0.59 0.44 0.34 0.29 0.29 0.33 0.39 0.43 0.40 0.34 0.29 0.26 0.27 0.27"}, "peaks_in_eV_(and_Mb)": {"r²SCAN, whole hole": "533.8 (0.83), 539.5 (0.90), 545.0 (0.43)", "r²SCAN, half a hole": "533.6 (0.86), 539.6 (1.12), 544.6 (0.52)", "LAK, whole hole": "533.8 (0.82), 539.7 (0.85), 544.9 (0.42)"}, "edge_eV": {"r²SCAN, whole hole": 531.79, "r²SCAN, half a hole": 531.73, "LAK, whole hole": 531.73}, "mean_energy_eV": {"r²SCAN, whole hole": 538.6, "r²SCAN, half a hole": 538.93, "LAK, whole hole": 538.56}}, {"O": "atom 90", "neighbours_(and_how_many_O_each_metal_has)": "Ga at 1.88 Å (5 O), Zn at 1.97 Å (4 O), Zn at 2.01 Å (4 O), Ga at 2.06 Å (5 O)", "initial-state_shift_in_r²SCAN_eV": 0.24, "cross-section_in_Mb_at_every_0.5_eV_from_528_eV": {"r²SCAN, whole hole": "0.00 0.00 0.00 0.00 0.00 0.00 0.01 0.02 0.07 0.16 0.34 0.62 0.97 1.31 1.28 0.98 0.82 0.82 0.89 0.81 0.60 0.49 0.57 0.62 0.61 0.63 0.64 0.62 0.57 0.51 0.47 0.42 0.39 0.40 0.43 0.45 0.46 0.45 0.42 0.41 0.40"}, "peaks_in_eV_(and_Mb)": {"r²SCAN, whole hole": "534.7 (1.36), 537.1 (0.90), 540.9 (0.64), 546.2 (0.46)", "r²SCAN, half a hole": "534.8 (1.25), 537.1 (1.09), 540.9 (0.78), 545.9 (0.58)", "LAK, whole hole": "534.6 (1.31), 536.9 (0.86), 540.9 (0.60), 546.1 (0.45)"}, "edge_eV": {"r²SCAN, whole hole": 532.8, "r²SCAN, half a hole": 532.82, "LAK, whole hole": 532.7}, "mean_energy_eV": {"r²SCAN, whole hole": 539.11, "r²SCAN, half a hole": 539.5, "LAK, whole hole": 539.07}}, {"O": "atom 170", "neighbours_(and_how_many_O_each_metal_has)": "Ga at 1.78 Å (4 O), In at 2.05 Å (5 O), In at 2.18 Å (6 O)", "initial-state_shift_in_r²SCAN_eV": -0.18, "cross-section_in_Mb_at_every_0.5_eV_from_528_eV": {"r²SCAN, whole hole": "0.00 0.00 0.00 0.00 0.00 0.01 0.03 0.10 0.27 0.57 0.91 1.05 0.95 0.81 0.67 0.60 0.66 0.71 0.72 0.73 0.73 0.67 0.59 0.58 0.62 0.60 0.55 0.52 0.49 0.45 0.42 0.39 0.36 0.33 0.29 0.28 0.29 0.30 0.32 0.34 0.33"}, "peaks_in_eV_(and_Mb)": {"r²SCAN, whole hole": "533.5 (1.05), 537.6 (0.73), 540.1 (0.62)", "r²SCAN, half a hole": "534.3 (0.95), 538.1 (0.93), 547.2 (0.39)", "LAK, whole hole": "533.4 (1.02), 537.9 (0.70), 540.1 (0.61)"}, "edge_eV": {"r²SCAN, whole hole": 531.96, "r²SCAN, half a hole": 531.91, "LAK, whole hole": 531.92}, "mean_energy_eV": {"r²SCAN, whole hole": 538.5, "r²SCAN, half a hole": 538.81, "LAK, whole hole": 538.47}}, {"O": "atom 128", "neighbours_(and_how_many_O_each_metal_has)": "Ga at 1.82 Å (4 O), Ga at 1.84 Å (4 O), Zn at 2.09 Å (5 O)", "initial-state_shift_in_r²SCAN_eV": 0.01, "cross-section_in_Mb_at_every_0.5_eV_from_528_eV": {"r²SCAN, whole hole": "0.00 0.00 0.00 0.00 0.00 0.00 0.01 0.05 0.14 0.30 0.54 0.79 0.93 1.12 1.16 0.94 0.82 0.84 0.77 0.72 0.76 0.70 0.57 0.51 0.52 0.49 0.43 0.41 0.42 0.48 0.54 0.51 0.45 0.42 0.40 0.43 0.45 0.43 0.43 0.39 0.34"}, "peaks_in_eV_(and_Mb)": {"r²SCAN, whole hole": "534.8 (1.18), 538.0 (0.76), 543.0 (0.54), 545.9 (0.45)", "r²SCAN, half a hole": "534.9 (1.09), 536.4 (0.99), 537.8 (1.05), 542.7 (0.65), 545.5 (0.54)", "LAK, whole hole": "534.7 (1.14), 536.4 (0.86), 543.1 (0.54)"}, "edge_eV": {"r²SCAN, whole hole": 532.37, "r²SCAN, half a hole": 532.43, "LAK, whole hole": 532.29}, "mean_energy_eV": {"r²SCAN, whole hole": 538.91, "r²SCAN, half a hole": 539.29, "LAK, whole hole": 538.86}}, {"O": "atom 156", "neighbours_(and_how_many_O_each_metal_has)": "Ga at 1.85 Å (4 O), Ga at 1.86 Å (4 O), Zn at 2.01 Å (4 O)", "initial-state_shift_in_r²SCAN_eV": -0.07, "cross-section_in_Mb_at_every_0.5_eV_from_528_eV": {"r²SCAN, whole hole": "0.00 0.00 0.00 0.00 0.00 0.00 0.01 0.03 0.11 0.27 0.51 0.77 0.91 0.97 0.99 0.95 0.91 0.86 0.91 1.00 0.86 0.73 0.69 0.63 0.59 0.54 0.49 0.49 0.45 0.43 0.42 0.37 0.32 0.31 0.29 0.30 0.33 0.33 0.34 0.36 0.35"}, "peaks_in_eV_(and_Mb)": {"r²SCAN, whole hole": "534.9 (1.00), 537.4 (1.00)", "r²SCAN, half a hole": "535.8 (1.03), 537.4 (1.18), 547.0 (0.42)", "LAK, whole hole": "534.9 (1.00), 537.3 (0.98)"}, "edge_eV": {"r²SCAN, whole hole": 532.45, "r²SCAN, half a hole": 532.55, "LAK, whole hole": 532.38}, "mean_energy_eV": {"r²SCAN, whole hole": 538.66, "r²SCAN, half a hole": 539.14, "LAK, whole hole": 538.63}}, {"O": "atom 146", "neighbours_(and_how_many_O_each_metal_has)": "Ga at 1.87 Å (4 O), Ga at 1.94 Å (5 O), In at 2.29 Å (6 O)", "initial-state_shift_in_r²SCAN_eV": -0.14, "cross-section_in_Mb_at_every_0.5_eV_from_528_eV": {"r²SCAN, whole hole": "0.00 0.00 0.00 0.00 0.00 0.01 0.03 0.11 0.26 0.47 0.82 1.17 1.24 0.97 0.72 0.67 0.65 0.70 0.73 0.67 0.65 0.67 0.70 0.70 0.67 0.58 0.48 0.43 0.39 0.34 0.30 0.32 0.38 0.38 0.36 0.34 0.33 0.33 0.32 0.32 0.35"}, "peaks_in_eV_(and_Mb)": {"r²SCAN, whole hole": "533.8 (1.26), 536.9 (0.74), 539.3 (0.71), 544.3 (0.39)", "r²SCAN, half a hole": "534.0 (1.26), 536.8 (0.85), 539.9 (0.91), 543.9 (0.46)", "LAK, whole hole": "533.8 (1.26), 536.9 (0.71), 539.4 (0.67), 544.4 (0.39)"}, "edge_eV": {"r²SCAN, whole hole": 531.98, "r²SCAN, half a hole": 532.06, "LAK, whole hole": 531.94}, "mean_energy_eV": {"r²SCAN, whole hole": 538.38, "r²SCAN, half a hole": 538.68, "LAK, whole hole": 538.35}}, {"O": "atom 103", "neighbours_(and_how_many_O_each_metal_has)": "Ga at 1.84 Å (5 O), Ga at 1.87 Å (4 O)", "initial-state_shift_in_r²SCAN_eV": -0.28, "cross-section_in_Mb_at_every_0.5_eV_from_528_eV": {"r²SCAN, whole hole": "0.00 0.00 0.00 0.00 0.00 0.01 0.05 0.12 0.26 0.52 0.81 1.07 1.32 1.36 1.13 0.80 0.63 0.65 0.66 0.59 0.52 0.55 0.52 0.44 0.39 0.34 0.33 0.38 0.42 0.42 0.36 0.34 0.37 0.38 0.36 0.34 0.34 0.36 0.41 0.47 0.52"}, "peaks_in_eV_(and_Mb)": {"r²SCAN, whole hole": "534.3 (1.38), 542.2 (0.43), 544.4 (0.38)", "r²SCAN, half a hole": "534.8 (1.50), 541.9 (0.52), 544.3 (0.45)", "LAK, whole hole": "534.3 (1.39), 536.8 (0.64), 542.1 (0.41)"}, "edge_eV": {"r²SCAN, whole hole": 531.96, "r²SCAN, half a hole": 532.06, "LAK, whole hole": 531.91}, "mean_energy_eV": {"r²SCAN, whole hole": 538.34, "r²SCAN, half a hole": 538.6, "LAK, whole hole": 538.32}}], "mean_spectrum_of_those_atoms": {"cross-section_in_Mb_at_every_0.5_eV_from_528_eV": {"r²SCAN, whole hole": "0.00 0.00 0.00 0.00 0.00 0.01 0.04 0.13 0.28 0.49 0.70 0.86 0.94 0.96 0.89 0.75 0.70 0.74 0.79 0.78 0.71 0.66 0.64 0.63 0.61 0.55 0.51 0.48 0.45 0.42 0.40 0.38 0.37 0.37 0.36 0.35 0.35 0.35 0.35 0.36 0.36", "r²SCAN, half a hole": "0.00 0.00 0.00 0.00 0.01 0.03 0.07 0.15 0.27 0.44 0.59 0.71 0.85 0.96 0.95 0.87 0.83 0.87 0.92 0.92 0.88 0.83 0.81 0.81 0.78 0.72 0.68 0.63 0.58 0.54 0.49 0.47 0.46 0.45 0.43 0.42 0.41 0.40 0.41 0.41 0.40", "LAK, whole hole": "0.00 0.00 0.00 0.00 0.00 0.01 0.05 0.14 0.29 0.50 0.71 0.85 0.93 0.95 0.86 0.73 0.68 0.73 0.77 0.73 0.66 0.62 0.60 0.60 0.58 0.54 0.49 0.47 0.44 0.42 0.40 0.37 0.37 0.37 0.36 0.35 0.34 0.34 0.34 0.35 0.35"}, "peaks_in_eV_(and_Mb)": {"r²SCAN, whole hole": "534.4 (0.96), 537.1 (0.80)", "r²SCAN, half a hole": "534.7 (0.97), 537.2 (0.93)", "LAK, whole hole": "534.4 (0.96), 537.0 (0.77)"}, "edge_eV": {"r²SCAN, whole hole": 531.93, "r²SCAN, half a hole": 531.92, "LAK, whole hole": 531.89}, "mean_energy_eV": {"r²SCAN, whole hole": 538.61, "r²SCAN, half a hole": 538.93, "LAK, whole hole": 538.57}}, "run_times": ["r²SCAN ground state, with core levels and field gradients, in VASP (174 atoms): 768 s on 16 vCPUs (Intel Xeon).", "r²SCAN single point with a core hole, and its absorption at that density, in VASP, 8 runs (174 atoms): 1,747 to 2,517 s each on 16 vCPUs (AMD EPYC, Intel Xeon).", "r²SCAN single point with half a core hole, and its absorption at that density, in VASP, 8 runs (174 atoms): 1,791 to 2,547 s each on 16 vCPUs (AMD EPYC, Intel Xeon).", "LAK single point with a core hole, and its absorption at that density, in VASP, 8 runs (174 atoms): 1,680 to 3,971 s each on 16 vCPUs (AMD EPYC, Intel Xeon).", "LAK ground state, with core levels and field gradients, in VASP (174 atoms): 1,080 s on 16 vCPUs (AMD EPYC)."]}